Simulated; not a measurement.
{"formula": "Rb3Tb2DyTe6", "space_group": "C2/m", "property": "refractive index and optical absorption", "method": {"name": "r²SCAN+rVV10 by independent particles, moved to HSE06's gap, without excitons, local fields, phonons or spin–orbit coupling", "program": "our DFT code", "known_error": "We have no test with 4f electrons held in the core, and in our tests on 54 other crystals with direct gaps over 1.2 eV, it missed the refractive index measured below the gap by 3% on average."}, "notes": ["If p, d or f levels of Te form a band edge, spin–orbit coupling mixes them, which can brighten a weak or forbidden transition, though not one that parity forbids. The 4f electrons of Tb and Dy are held in the core, so every transition from or to them is missing, and the real crystal can absorb light below these onsets.", "The onsets share the error of HSE06's gap. In our tests on six semiconductors with 4f electrons in the core, HSE06's gap was narrower than the measured one, mostly an edge of absorption, by 0.35 eV on average and by up to 0.6.", "Coordinates of k are in the reciprocal axes of the conventional cell.", "The remaining notes are on the crystal's structure and ground state.", "Tb and Dy are calculated as trivalent, with their 4f electrons held in the core, so those moments and levels are left out. Their PAW files are pslibrary's, regenerated with an added f projector that was set by agreement with VASP.", "The gap in r²SCAN+rVV10 is typically 20 to 30% too narrow, by our tests.", "With spin–orbit coupling a gap in r²SCAN+rVV10 is usually too narrow, so it needn't be nearer the real one than the gap without.", "The ground state's values with spin–orbit coupling are our DFT code's without it, plus the changes that VASP finds in r²SCAN, since our DFT code can't add it with our PAW files that hold 4f electrons in the core."], "caution": "Some of these results are doubtful; see the notes after them.", "structure": {"cell": {"a": 7.771, "b": 13.46, "c": 8.824, "beta": 107.07}, "sites": [["Rb", "2a", 0, 0, 0], ["Rb", "4g", 0, 0.3329, 0], ["Tb", "4h", 0, 0.1666, 0.5], ["Dy", "2d", 0, 0.5, 0.5], ["Te", "4i", 0.2352, 0, 0.7023], ["Te", "8j", 0.2335, 0.3339, 0.7021]], "relaxed_in": "r²SCAN+rVV10", "starting_structure": "a calculated one from the Alexandria database"}, "values": {"refractive_index_at_long_wavelengths": 2.47, "electronic_permittivity": 6.1, "refractive_index_at_589_nm": 2.76, "refractive_index_at_589_nm_by_polarisation": {"perpendicular to the ab plane": 2.57, "along a": 2.84, "along b": 2.84}, "birefringence_at_long_wavelengths": 0.153, "birefringence_at_589_nm": 0.274, "abbe_number": null, "onset_of_direct_absorption_at_1_per_μm_eV": 2.88, "onset_above_band_gap_eV": 0.95, "onset_of_direct_absorption_at_10_per_μm_eV": 2.95, "direct_absorption_at_589_nm_per_μm": 0, "efficiency_of_an_ideal_solar_cell_0.5_μm_thick_by_direct_absorption_percent": 3.8}, "ground_state": {"method": "r²SCAN+rVV10", "program": "our DFT code", "energy_above_hull_meV_per_atom": 0, "magnetic_order_without_4f_moments": "none"}, "notes_on_the_results": {"notes": ["Every transition is moved up by 0.41 eV, which makes the least direct gap 2.59 eV, as in HSE06. The band gap in HSE06 is 1.93 eV, and without phonons nothing is absorbed between the two.", "The transition across r²SCAN+rVV10's least direct gap, at a point near k = (0, 0.87, 0), is forbidden or nearly so: its Kane energy 2|p|²/m is under 0.01 eV. The first transition at that point whose mean Kane energy is 1 eV or more lies 0.42 eV higher.", "The polarisations' onsets lie close together: their spread, from where one reaches 1 per μm to where all do, is 0.04 eV.", "Up to 10 eV, the mean ε₂, smoothed, has peaks of 11 at 3.2 eV, 8.9 at 5.4 eV and 8.7 at 6.5 eV.", "The mean index rises by 0.3421 from 656 to 486 nm, for an Abbe number of 5.1, which doesn't count, since the crystal absorbs at or near those wavelengths.", "Sunlight (AM1.5G) offers 16.2 mA/cm² above the band gap of 1.93 eV, of which a film 500 nm thick on a mirror, with no reflection at its front, absorbs 2.6. With only the radiative loss of a perfect absorber with that gap, a film's efficiency would be 3.8%. That counts only direct absorption. With so indirect a gap a real film also absorbs with a phonon's help, as silicon does, and could be far more efficient.", "Spin–orbit coupling, which is left out, narrows the least direct gap by an estimated 0.12 eV, and may move the onsets by as much. A solar cell's efficiency could be far from this one.", "The remaining notes are on the crystal's structure and ground state.", "The ground state's band edges weren't searched for again with spin–orbit coupling, so its gap with that may be too wide."]}, "run_times": {"this_property": ["Our DFT code, HSE06 single point with band energies (12 atoms, 3×3×3 k-mesh, bands at 5 k-points): 4.1 min on 16 vCPUs (AMD EPYC).", "Our DFT code, r²SCAN+rVV10 single point with independent-particle optics, 2 runs (12 atoms, 45 k-points): 43 s (1 k-point for the optics, 41 empty bands) and 12 min (90 empty bands) on 4 vCPUs (Intel Xeon).", "Together these used 2.0 vCPU-hours."]}}